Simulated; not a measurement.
{"formula": "CaSi2B2O8", "space_group": "Pnma", "property": "lattice thermal conductivity", "of": {"temperature_K": 600}, "method": {"name": "the phonons' Boltzmann equation with three-phonon, four-phonon and isotope scattering, and wave-like tunnelling between branches, on forces from r²SCAN", "program": "The DFT code, phono3py 4.13 and FourPhonon 1.3, with our own scripts for the force constants", "known_error": "In our test of r²SCAN near 300 K on 44 crystals that are bonded in three dimensions, it lay typically 13% above single crystals' measured values and 50% above polycrystals', and one in ten was off by a factor of 2."}, "notes": ["The conductivity is a mean over directions, for the perfect lattice as it is at 0 K, whether or not that survives to this temperature.", "The force constants were fitted to the forces in 36 randomly displaced supercells, with Born charges found by perturbation theory with r²SCAN.", "The strongest bonds set the cubic forces' share, which says little of a loosely held atom.", "The carriers' medians are weighted by the heat that each mode carries, and that of the free path needn't be the product of the other two. These medians follow whichever modes still carry the heat, so more scattering can raise them.", "Branches are counted from the lowest at each wavevector.", "The phonons' mesh has 75 wavevectors, and a listed mode's share of the heat is that of all its equivalent wavevectors together. The modes nearest Γ also stand for the longer waves that the mesh misses, so their shares, and those of the lowest frequencies, depend on the mesh.", "Tunnelling between branches is in the conductivity, and is left out of the shares of the heat and of the medians.", "The grains' walls are taken to scatter every phonon. The values by axis within one grain have the bulk crystal's tunnelling.", "An element's sites are numbered in the order in which the structure lists them.", "Wavevectors q are in the reciprocal axes of the conventional cell.", "The remaining notes are on the crystal's structure and ground state.", "The gap in r²SCAN is typically 20 to 30% too narrow, by our tests."], "structure": {"cell": {"a": 8.038, "b": 7.734, "c": 8.773}, "sites": [["Ca", "4c", 0.1146, 0.25, 0.0769], ["Si", "8d", 0.0531, 0.0556, 0.6925], ["B", "8d", 0.2418, 0.0794, 0.4195], ["O", "4c", 0.3168, 0.25, 0.4288], ["O", "4c", 0.4859, 0.25, 0.8366], ["O", "8d", 0.1009, 0.0786, 0.3142], ["O", "8d", 0.126, 0.0423, 0.865], ["O", "8d", 0.1935, 0.0035, 0.5681]], "relaxed_in": "r²SCAN", "starting_structure": "a measured one from the Crystallography Open Database"}, "values": {"conductivity_W_per_m_K": 3.9, "conductivity_by_axis_W_per_m_K": {"a": 4.1, "b": 4.0, "c": 3.6}, "isotopically_pure_conductivity_W_per_m_K": 4.0, "conductivity_in_100_nm_grains_W_per_m_K": 3.3, "conductivity_by_axis_within_one_100_nm_grain_W_per_m_K": {"a": 3.1, "b": 3.5, "c": 3.2}, "frequency_below_which_heat_is_carried_in_100_nm_grains_cm-1": {"50%": 93, "90%": 452}, "percent_of_heat_by_the_lowest_three_branches_in_100_nm_grains": 56, "lattice_thermal_diffusivity_mm2_per_s": 1.2, "isochoric_heat_capacity_MJ_per_m3_K": 3.26, "heat_carriers": {"median_free_path_nm": 16, "median_speed_km_per_s": 4.2, "median_lifetime_ps": 3.8, "percent_of_heat_capacity_that_carries_half_the_heat": 0.58}, "frequency_below_which_heat_is_carried_cm-1": {"50%": 80, "90%": 383}, "percent_of_heat_by_frequency_cm-1": {"0 to 100": 63, "100 to 200": 16, "200 to 300": 7, "300 to 400": 4, "400 to 500": 3, "500 to 600": 1, "over 600": 5}, "percent_of_heat_by_branch": {"1": 27, "2": 29, "3": 9, "4": 2, "5": 1, "6": 1, "7 to 156": 32}, "modes_that_carry_the_most_heat": [{"branch": 2, "at": "q = (1/5, 0, 0)", "equivalent_wavevectors": 2, "frequency_cm-1": 45, "speed_km_per_s": 5.3, "lifetime_ps": 28, "percent_of_heat": 7.8}, {"branch": 1, "at": "q = (1/5, 0, 0)", "equivalent_wavevectors": 2, "frequency_cm-1": 38, "speed_km_per_s": 4.5, "lifetime_ps": 22, "percent_of_heat": 4.5}, {"branch": 2, "at": "q = (0, 0, 1/3)", "equivalent_wavevectors": 2, "frequency_cm-1": 67, "speed_km_per_s": 4.8, "lifetime_ps": 9.7, "percent_of_heat": 3.9}, {"branch": 1, "at": "q = (0, 1/5, 0)", "equivalent_wavevectors": 2, "frequency_cm-1": 39, "speed_km_per_s": 4.2, "lifetime_ps": 19, "percent_of_heat": 3.5}, {"branch": 1, "at": "q = (1/5, 1/5, 1/3)", "equivalent_wavevectors": 8, "frequency_cm-1": 80, "speed_km_per_s": 4.4, "lifetime_ps": 4.1, "percent_of_heat": 3.5}, {"branch": 2, "at": "q = (0, 1/5, 1/3)", "equivalent_wavevectors": 4, "frequency_cm-1": 76, "speed_km_per_s": 4.4, "lifetime_ps": 6.7, "percent_of_heat": 3.4}, {"branch": 1, "at": "q = (1/5, 1/5, 0)", "equivalent_wavevectors": 4, "frequency_cm-1": 52, "speed_km_per_s": 4.2, "lifetime_ps": 9.2, "percent_of_heat": 3.1}, {"branch": 3, "at": "q = (1/5, 0, 0)", "equivalent_wavevectors": 2, "frequency_cm-1": 58, "speed_km_per_s": 6.7, "lifetime_ps": 6.1, "percent_of_heat": 2.8}], "heat_capacity_weighted_anharmonic_linewidth_percent_of_frequency": 2.4, "cubic_forces_at_classical_thermal_displacements_percent_of_harmonic": 17, "four_phonon_percent_of_heat_carrying_phonons_scattering": 12, "tunnelling_percent_of_conductivity": 27}, "ground_state": {"method": "r²SCAN", "program": "dft", "energy_above_hull_meV_per_atom": 0, "magnetic_order": "none"}, "notes_on_the_results": {"notes": ["The conductivity would be 11% higher without four-phonon scattering, and unchanged in the relaxation-time approximation.", "Our own correction for the longest sound waves, which phono3py's mesh samples poorly, gives 13% of the conductivity.", "Tunnelling isn't calculated again for the mean values without four-phonon scattering, with one isotope of each element and in grains, but is held at 1.0 W/(m K).", "By the fitted force constants, the lowest optical mode at Γ is 104 cm⁻¹, moving the atoms mostly along a, with 72% of its kinetic energy on O (35% on O4 and 21% on O3) and 16% on Si; and the lowest mode of the waves that double the cell, at q = (0, 1/2, 0), is 81 cm⁻¹, moving the atoms mostly along a, with 60% of its kinetic energy on O (23% on O4 and 14% on O3), 19% on Si and 13% on Ca.", "A separate calculation of its harmonic spectrum, by frozen waves, found no imaginary mode at its own wavevectors."]}, "run_times": {"this_property": ["Drawing of randomly displaced supercells: 5 s on 4 vCPUs (AMD EPYC).", "r²SCAN single point, 40 runs: from 11 s (156 atoms, 2 k-points) to 53 s (260 atoms, 4 k-points) on 16 vCPUs (AMD EPYC), summing to 17 min.", "r²SCAN DFPT permittivity and Born charges with their ground state (52 atoms, 3×3×3 k-mesh, further k-points of its own for the field's response): 20 s on 16 vCPUs (AMD EPYC).", "phono3py and FourPhonon, phonon Boltzmann transport with three-phonon scattering and randomly sampled four-phonon processes, after a fit of force constants to given forces (52 atoms, 75 three-phonon q-points): 10 min on 16 vCPUs (Intel Xeon).", "Together these used 7.3 vCPU-hours."]}}